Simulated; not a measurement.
{"pair": "Tl–Pb", "atomic_numbers": [81, 82], "series": ["Short-range repulsion between Tl and another atom", "Short-range repulsion between Pb and another atom"], "about": "The energy of two neutral atoms as they're pushed together, over that of the separate atoms in the same method. It sets how an ion scatters and slows in plasma etching, sputtering and implantation. Each value is that of the lowest electronic state found with the nuclei at rest. A real collision can be too fast to stay in that state, and can eject electrons, and in a solid the neighbours change the last few eV.", "method": "All-electron calculations in PySCF, spin-unrestricted, with scalar relativity (spin-free X2C), Gaussian nuclei, density fitting and no spin–orbit coupling. The basis is Dyall's uncontracted all-electron triple-zeta one, to which we added even-tempered diffuse functions, and d and f functions in its gaps. It has no counterpoise correction. Of the functionals, r²SCAN is the main one, and only ωB97M-V has a term for dispersion.", "search": "At each distance r²SCAN searched the spins and the numbers of filled σ, π, δ and φ orbitals, in the like double-zeta basis, with real orbitals and the symmetry C2v. It moved one electron at a time, tried the neighbouring distances' configurations and orbitals, and tried opposite spins on the two atoms. The other methods ranked up to twelve of its configurations within 2 eV of its lowest, in that basis. Its own lowest few and each of theirs were then run in the triple-zeta basis, where each method gives its lowest. They all start from r²SCAN's orbitals, so they can miss a state that it puts higher or lacks, as where Hartree–Fock would part the two spins further, or slide into another of the same symmetry. No solution's stability was tested, so one may be a saddle point, and too high. For each free atom, up to eight within 2 eV were run in every method. A d-block atom was also run from every high-spin filling of its s and d orbitals, and of their hybrids. Under about 100 eV, Hartree–Fock then made a like search of its own for the pair, and gives the lower of its two results. MP2 and CCSD(T) weren't run on that search's states.", "correlated_methods": "CCSD(T) is unrestricted MP2 in the triple-zeta basis, plus the difference between CCSD(T) and MP2 in the double-zeta one, without its highest empty orbitals. For the pair it's the lowest over the configurations that are lowest in r²SCAN, ωB97M-V or MP2. A run with an amplitude over 0.6 has broken down, and isn't counted, for the pair or for an atom. CCSD(T) also needs the same Hartree–Fock determinant in both bases. So under 100 eV it isn't given where a jump in the difference between their MP2 correlation energies suggests otherwise, as at about 0.2% of points. MP2 and CCSD(T) correlate the outer 27 of the 163 electrons, and are given only at distances where a gap still lies between those and the rest. In MP2 tests of four heavy pairs that freeze shallow shells, that raised the repulsion by up to 4% at 20 to 110 eV, and by up to 16% at a few eV.", "formulas": "ZBL, Kr–C and Molière aren't calculations of this pair. They're the general screened Coulomb formulas that simulators of sputtering and implantation use, with the last two on Firsov's screening length, as in SDTrimSP's manual (Mutzke et al., report IPP 2019-02).", "numerical_checks": "A sample of 89 pairs was searched again, about twice as widely. Atoms with open d shells are the hardest to search, and there is one such atom in 39 of those pairs, and two in 14. Of the sample's 1845 distances, the second search was over 0.05 eV lower at 5 (at worst by 0.08 eV, for Mg–La at 2.2 Å, or 4% of its energy of 2.11 eV), and the first at 4 (at worst by 0.12 eV, for Br–Zr at 2 Å, or 7.1% of its energy of -1.67 eV). At 24 test geometries of 12 pairs, a much finer grid, exact integrals on the same density, and dropping fewer nearly dependent functions each moved r²SCAN's repulsion by at most 0.004 eV, and at most 0.7%.", "lab_check": "This sort of pair hasn't been checked against measurements, which we have only for pairs of noble gases. Pairs of noble gases missed our check against 26 curves of 14 pairs, which were fitted to the scattering of fast beams between 1954 and 1974, and mostly come from one review (Leonas, Sov. Phys. Usp. 15, 266 (1973)). At the middles of those curves, from 0.4 to 78 eV, r²SCAN's closest approach is off by a mean 5.4% (the mark was 5%, the signed mean is +3.7% and the worst 13%), CCSD(T)'s by 5.4% and the ZBL formula's by 9.7%. In its changes between pairs, of a mean 0.61 Å, r²SCAN is off by 21% (the mark was a third), with the right sign in 219 of the 222 over 0.1 Å.", "doubts": ["All the methods lack spin–orbit coupling, which is strong in Pb and Tl. In rough tests of six pairs with W, Pt, Pb or Bi (smeared r²SCAN without spin, in the double-zeta basis), it raised the repulsion by 8 to 48% at 2 to 5 eV, and moved it by up to 5% near 35 eV, and by at most 0.6% over 200 eV. So the last few eV are probably too low, and the free atom's spin needn't be the real one's."], "free_atoms_in_r²SCAN": {"Tl": {"spin": 1, "highest_filled_level_eV": -2.89}, "Pb": {"spin": 2, "highest_filled_level_eV": -4.2}}, "energies_eV": [{"distance_Å": 0.45, "r²SCAN": 8527.9, "LDA": 8505.2, "PBE0": 8520.9, "ωB97M-V": 8525.6, "Hartree–Fock": 8537.2, "ZBL": 9887.7, "Kr–C": 7956.3, "Molière": 10280.2}, {"distance_Å": 0.5, "r²SCAN": 5977.5, "LDA": 5958.5, "PBE0": 5971.9, "ωB97M-V": 5975.8, "Hartree–Fock": 5985.1, "ZBL": 7064.1, "Kr–C": 5583.9, "Molière": 7407.8}, {"distance_Å": 0.6, "r²SCAN": 3201.1, "LDA": 3186.9, "PBE0": 3197.7, "ωB97M-V": 3200.9, "Hartree–Fock": 3209.8, "ZBL": 3801.8, "Kr–C": 2901.8, "Molière": 3966.8}, {"distance_Å": 0.7, "r²SCAN": 1840.8, "LDA": 1829.2, "PBE0": 1838.5, "ωB97M-V": 1841.2, "Hartree–Fock": 1850.4, "ZBL": 2157.9, "Kr–C": 1589.1, "Molière": 2187.3}, {"distance_Å": 0.8, "r²SCAN": 1099.6, "LDA": 1090.2, "PBE0": 1097.9, "ωB97M-V": 1100.0, "Hartree–Fock": 1107.6, "ZBL": 1275.3, "Kr–C": 902.2, "Molière": 1231.6}, {"distance_Å": 0.9, "r²SCAN": 678.5, "LDA": 671.1, "PBE0": 677.3, "ωB97M-V": 679.0, "Hartree–Fock": 685.4, "MP2": 680.5, "CCSD(T)": 681.8, "ZBL": 778.7, "Kr–C": 525.4, "Molière": 704.6}, {"distance_Å": 1.0, "r²SCAN": 429.8, "LDA": 423.8, "PBE0": 429.1, "ωB97M-V": 430.5, "Hartree–Fock": 436.8, "MP2": 431.5, "CCSD(T)": 433.0, "ZBL": 489.1, "Kr–C": 311.6, "Molière": 408.1}, {"distance_Å": 1.1, "r²SCAN": 276.3, "LDA": 271.4, "PBE0": 275.9, "ωB97M-V": 277.0, "Hartree–Fock": 282.4, "MP2": 277.0, "CCSD(T)": 278.5, "ZBL": 314.9, "Kr–C": 187.3, "Molière": 238.8}, {"distance_Å": 1.2, "r²SCAN": 179.6, "LDA": 175.6, "PBE0": 179.3, "ωB97M-V": 180.0, "Hartree–Fock": 184.5, "MP2": 179.6, "CCSD(T)": 181.0, "ZBL": 207.3, "Kr–C": 113.8, "Molière": 140.9}, {"distance_Å": 1.3, "r²SCAN": 117.4, "LDA": 114.1, "PBE0": 117.2, "ωB97M-V": 117.7, "Hartree–Fock": 121.3, "MP2": 117.1, "CCSD(T)": 118.2, "ZBL": 139.3, "Kr–C": 69.69, "Molière": 83.68}, {"distance_Å": 1.4, "r²SCAN": 76.37, "LDA": 73.66, "PBE0": 76.25, "ωB97M-V": 76.66, "Hartree–Fock": 79.62, "MP2": 75.8, "CCSD(T)": 76.78, "ZBL": 95.29, "Kr–C": 42.97, "Molière": 50.01}, {"distance_Å": 1.5, "r²SCAN": 49.73, "LDA": 47.46, "PBE0": 49.71, "ωB97M-V": 50.02, "Hartree–Fock": 52.6, "MP2": 49.07, "CCSD(T)": 49.97, "ZBL": 66.24, "Kr–C": 26.64, "Molière": 30.04}, {"distance_Å": 1.6, "r²SCAN": 32.32, "LDA": 30.36, "PBE0": 32.36, "ωB97M-V": 32.62, "Hartree–Fock": 34.94, "MP2": 31.65, "CCSD(T)": 32.47, "ZBL": 46.71, "Kr–C": 16.6, "Molière": 18.12}, {"distance_Å": 1.8, "r²SCAN": 13.29, "LDA": 11.77, "PBE0": 13.41, "ωB97M-V": 13.59, "Hartree–Fock": 15.62, "MP2": 12.71, "CCSD(T)": 13.4, "ZBL": 24.06, "Kr–C": 6.517, "Molière": 6.673}, {"distance_Å": 2.0, "r²SCAN": 4.95, "LDA": 3.705, "PBE0": 5.077, "ωB97M-V": 5.227, "Hartree–Fock": 6.913, "MP2": 4.5, "CCSD(T)": 5.055, "ZBL": 12.85, "Kr–C": 2.591, "Molière": 2.488}, {"distance_Å": 2.2, "r²SCAN": 1.173, "LDA": 0.26, "PBE0": 1.321, "ωB97M-V": 1.528, "Hartree–Fock": 2.515, "MP2": 1.004, "CCSD(T)": 1.405, "ZBL": 7.055, "Kr–C": 1.041, "Molière": 0.937}, {"distance_Å": 2.4, "r²SCAN": -0.78, "LDA": -1.4, "PBE0": -0.635, "ωB97M-V": -0.418, "Hartree–Fock": 0.406, "MP2": -0.83, "CCSD(T)": -0.544, "ZBL": 3.949, "Kr–C": 0.422, "Molière": 0.356}, {"distance_Å": 2.6, "r²SCAN": -1.64, "LDA": -2.159, "PBE0": -1.501, "ωB97M-V": -1.266, "Hartree–Fock": -0.582, "MP2": -1.62, "CCSD(T)": -1.406, "ZBL": 2.241, "Kr–C": 0.172, "Molière": 0.136}], "closest_approach": {"about": "The turning point of a head-on collision with that energy in the centre-of-mass frame, by interpolating each method's energies.", "values": [{"energy_eV": 1, "distance_Å": {"r²SCAN": 2.213, "LDA": 2.142, "PBE0": 2.225, "ωB97M-V": 2.242, "Hartree–Fock": 2.327, "MP2": 2.2, "CCSD(T)": 2.232, "ZBL": 2.892, "Kr–C": 2.209, "Molière": 2.187}, "formulas'_errors_in_%_of_r²SCAN's_distance": {"ZBL": 30.6, "Kr–C": -0.2, "Molière": -1.2}, "of_the_methods_but_Hartree–Fock": {"spread_in_%_of_r²SCAN's_distance": 4.5, "against_ZBL": "all stop the atoms closer together"}}, {"energy_eV": 3, "distance_Å": {"r²SCAN": 2.086, "LDA": 2.03, "PBE0": 2.093, "ωB97M-V": 2.103, "Hartree–Fock": 2.169, "MP2": 2.069, "CCSD(T)": 2.095, "ZBL": 2.497, "Kr–C": 1.968, "Molière": 1.962}, "formulas'_errors_in_%_of_r²SCAN's_distance": {"ZBL": 19.7, "Kr–C": -5.6, "Molière": -5.9}, "of_the_methods_but_Hartree–Fock": {"spread_in_%_of_r²SCAN's_distance": 3.5, "against_ZBL": "all stop the atoms closer together"}}, {"energy_eV": 10, "distance_Å": {"r²SCAN": 1.861, "LDA": 1.832, "PBE0": 1.864, "ωB97M-V": 1.867, "Hartree–Fock": 1.912, "MP2": 1.85, "CCSD(T)": 1.863, "ZBL": 2.083, "Kr–C": 1.708, "Molière": 1.719}, "formulas'_errors_in_%_of_r²SCAN's_distance": {"ZBL": 11.9, "Kr–C": -8.2, "Molière": -7.7}, "of_the_methods_but_Hartree–Fock": {"spread_in_%_of_r²SCAN's_distance": 1.9, "against_ZBL": "all stop the atoms closer together"}}, {"energy_eV": 30, "distance_Å": {"r²SCAN": 1.617, "LDA": 1.603, "PBE0": 1.618, "ωB97M-V": 1.619, "Hartree–Fock": 1.638, "MP2": 1.612, "CCSD(T)": 1.618, "ZBL": 1.732, "Kr–C": 1.475, "Molière": 1.5}, "formulas'_errors_in_%_of_r²SCAN's_distance": {"ZBL": 7.1, "Kr–C": -8.8, "Molière": -7.2}, "of_the_methods_but_Hartree–Fock": {"spread_in_%_of_r²SCAN's_distance": 1.0, "against_ZBL": "all stop the atoms closer together"}}, {"energy_eV": 100, "distance_Å": {"r²SCAN": 1.337, "LDA": 1.33, "PBE0": 1.337, "ωB97M-V": 1.338, "Hartree–Fock": 1.346, "MP2": 1.336, "CCSD(T)": 1.339, "ZBL": 1.387, "Kr–C": 1.226, "Molière": 1.266}, "formulas'_errors_in_%_of_r²SCAN's_distance": {"ZBL": 3.7, "Kr–C": -8.3, "Molière": -5.4}, "of_the_methods_but_Hartree–Fock": {"spread_in_%_of_r²SCAN's_distance": 0.6, "against_ZBL": "all stop the atoms closer together"}}, {"energy_eV": 300, "distance_Å": {"r²SCAN": 1.081, "LDA": 1.077, "PBE0": 1.081, "ωB97M-V": 1.082, "Hartree–Fock": 1.086, "MP2": 1.082, "CCSD(T)": 1.083, "ZBL": 1.111, "Kr–C": 1.007, "Molière": 1.057}, "formulas'_errors_in_%_of_r²SCAN's_distance": {"ZBL": 2.8, "Kr–C": -6.8, "Molière": -2.2}, "of_the_methods_but_Hartree–Fock": {"spread_in_%_of_r²SCAN's_distance": 0.5, "against_ZBL": "all stop the atoms closer together"}}, {"energy_eV": 1000, "distance_Å": {"r²SCAN": 0.819, "LDA": 0.817, "PBE0": 0.819, "ωB97M-V": 0.819, "Hartree–Fock": 0.821, "ZBL": 0.849, "Kr–C": 0.781, "Molière": 0.837}, "formulas'_errors_in_%_of_r²SCAN's_distance": {"ZBL": 3.6, "Kr–C": -4.6, "Molière": 2.2}, "of_the_methods_but_Hartree–Fock": {"spread_in_%_of_r²SCAN's_distance": 0.2, "against_ZBL": "all stop the atoms closer together"}}, {"energy_eV": 3000, "distance_Å": {"r²SCAN": 0.611, "LDA": 0.61, "PBE0": 0.611, "ωB97M-V": 0.611, "Hartree–Fock": 0.612, "ZBL": 0.641, "Kr–C": 0.595, "Molière": 0.646}, "formulas'_errors_in_%_of_r²SCAN's_distance": {"ZBL": 4.9, "Kr–C": -2.7, "Molière": 5.8}, "of_the_methods_but_Hartree–Fock": {"spread_in_%_of_r²SCAN's_distance": 0.1, "against_ZBL": "all stop the atoms closer together"}}]}, "momentum_transfer_cross_section": {"about": "The classical scattering integral of 1 − cos θ over the impact area, at that energy in the centre-of-mass frame, by our own quadrature. A calculated curve counts only where it's positive, so the pair's attraction is left out. The nuclear stopping is the energy that the moving atom loses to one at rest, integrated over the impact area, and so is that area times half its loss in a head-on collision. It's for the elements' mean masses, and leaves out electronic stopping.", "values": [{"energy_eV": 100, "area_Å²": {"r²SCAN": 6.33, "LDA": 6.26, "PBE0": 6.33, "ωB97M-V": 6.33, "Hartree–Fock": 6.41, "MP2": 6.31, "CCSD(T)": 6.34, "ZBL": 6.88, "Kr–C": 5.26, "Molière": 5.55}, "formulas'_errors_in_%_of_r²SCAN's_area": {"ZBL": 8.7, "Kr–C": -16.9, "Molière": -12.4}, "nuclear_stopping": {"Tl on Pb": {"energy_in_the_laboratory_eV": 199, "eV_Å²": {"r²SCAN": 629.0, "ZBL": 683.0}}, "Pb on Tl": {"energy_in_the_laboratory_eV": 201, "eV_Å²": {"r²SCAN": 637.0, "ZBL": 693.0}}}}, {"energy_eV": 300, "area_Å²": {"r²SCAN": 4.25, "LDA": 4.22, "PBE0": 4.25, "ωB97M-V": 4.26, "Hartree–Fock": 4.29, "MP2": 4.26, "CCSD(T)": 4.26, "ZBL": 4.48, "Kr–C": 3.63, "Molière": 3.94}, "formulas'_errors_in_%_of_r²SCAN's_area": {"ZBL": 5.3, "Kr–C": -14.7, "Molière": -7.3}, "nuclear_stopping": {"Tl on Pb": {"energy_in_the_laboratory_eV": 596, "eV_Å²": {"r²SCAN": 1270.0, "ZBL": 1330.0}}, "Pb on Tl": {"energy_in_the_laboratory_eV": 604, "eV_Å²": {"r²SCAN": 1280.0, "ZBL": 1350.0}}}}, {"energy_eV": 1000, "area_Å²": {"r²SCAN": 2.52, "LDA": 2.51, "PBE0": 2.52, "ωB97M-V": 2.52, "Hartree–Fock": 2.53, "ZBL": 2.67, "Kr–C": 2.25, "Molière": 2.54}, "formulas'_errors_in_%_of_r²SCAN's_area": {"ZBL": 5.9, "Kr–C": -10.7, "Molière": 1.0}, "nuclear_stopping": {"Tl on Pb": {"energy_in_the_laboratory_eV": 1986, "eV_Å²": {"r²SCAN": 2500.0, "ZBL": 2650.0}}, "Pb on Tl": {"energy_in_the_laboratory_eV": 2014, "eV_Å²": {"r²SCAN": 2540.0, "ZBL": 2690.0}}}}, {"energy_eV": 3000, "area_Å²": {"r²SCAN": 1.45, "LDA": 1.44, "PBE0": 1.44, "ωB97M-V": 1.45, "Hartree–Fock": 1.45, "ZBL": 1.57, "Kr–C": 1.35, "Molière": 1.58}, "formulas'_errors_in_%_of_r²SCAN's_area": {"ZBL": 8.5, "Kr–C": -6.9, "Molière": 9.0}, "nuclear_stopping": {"Tl on Pb": {"energy_in_the_laboratory_eV": 5959, "eV_Å²": {"r²SCAN": 4310.0, "ZBL": 4670.0}}, "Pb on Tl": {"energy_in_the_laboratory_eV": 6041, "eV_Å²": {"r²SCAN": 4370.0, "ZBL": 4740.0}}}}]}, "electronic_states": {"about": "In r²SCAN. The screening is the energy as a share of the bare nuclei's repulsion. The spin is the excess of electrons with one spin over those with the other, or 2S. Where S² is well over S(S + 1), the determinant mixes several spin states, and its spin needn't be the true ground state's. Other methods' spins are given where their lowest configuration's differs. A dipole is positive if the second atom's end is. The next configuration's energy is over the lowest's, and is given only where one that was run lies within 1 eV. It has to differ in its numbers of σ, π, δ or φ electrons, or of doubly filled orbitals.", "values": [{"distance_Å": 0.45, "screening": 0.0401, "electrons": "54 σ, 64 π, 33 δ, 12 φ", "spin": 1, "S²": 0.75, "highest_filled_level_eV": -2.47, "dipole_D": 0.29, "starts_tried": 9}, {"distance_Å": 0.5, "screening": 0.0312, "electrons": "54 σ, 65 π, 32 δ, 12 φ", "spin": 1, "S²": 0.76, "highest_filled_level_eV": -1.95, "dipole_D": 0.67, "next_configuration_eV": 0.23, "starts_tried": 17}, {"distance_Å": 0.6, "screening": 0.0201, "electrons": "54 σ, 66 π, 32 δ, 11 φ", "spin": 3, "S²": 3.75, "highest_filled_level_eV": -3.16, "dipole_D": 0.47, "starts_tried": 25}, {"distance_Å": 0.7, "screening": 0.0135, "electrons": "54 σ, 68 π, 32 δ, 9 φ", "spin": 1, "S²": 0.75, "highest_filled_level_eV": -2.63, "dipole_D": 0.47, "starts_tried": 13}, {"distance_Å": 0.8, "screening": 0.0092, "electrons": "55 σ, 68 π, 32 δ, 8 φ", "spin": 1, "S²": 0.75, "highest_filled_level_eV": -1.88, "dipole_D": -0.23, "next_configuration_eV": 0.08, "starts_tried": 11}, {"distance_Å": 0.9, "screening": 0.00638, "electrons": "55 σ, 68 π, 32 δ, 8 φ", "spin": 1, "S²": 0.75, "highest_filled_level_eV": -1.85, "dipole_D": -0.89, "next_configuration_eV": 0.67, "starts_tried": 9}, {"distance_Å": 1.0, "screening": 0.00449, "electrons": "55 σ, 68 π, 32 δ, 8 φ", "spin": 1, "S²": 0.75, "highest_filled_level_eV": -1.97, "dipole_D": -0.35, "starts_tried": 6}, {"distance_Å": 1.1, "screening": 0.00318, "electrons": "55 σ, 68 π, 32 δ, 8 φ", "spin": 1, "S²": 0.75, "highest_filled_level_eV": -4.27, "dipole_D": 0.32, "starts_tried": 7}, {"distance_Å": 1.2, "screening": 0.00225, "electrons": "55 σ, 68 π, 32 δ, 8 φ", "spin": 1, "S²": 0.76, "highest_filled_level_eV": -6.39, "dipole_D": 0.23, "starts_tried": 6}, {"distance_Å": 1.3, "screening": 0.0016, "electrons": "56 σ, 67 π, 32 δ, 8 φ", "spin": 1, "S²": 0.75, "highest_filled_level_eV": -5.9, "dipole_D": 0.18, "next_configuration_eV": 0.22, "starts_tried": 6}, {"distance_Å": 1.4, "screening": 0.00112, "electrons": "56 σ, 67 π, 32 δ, 8 φ", "spin": 1, "S²": 0.75, "highest_filled_level_eV": -5.44, "dipole_D": 0.04, "starts_tried": 6}, {"distance_Å": 1.5, "screening": 0.00078, "electrons": "56 σ, 67 π, 32 δ, 8 φ", "spin": 1, "S²": 0.75, "highest_filled_level_eV": -5.14, "dipole_D": -0.09, "starts_tried": 9}, {"distance_Å": 1.6, "screening": 0.000541, "electrons": "56 σ, 67 π, 32 δ, 8 φ", "spin": 1, "S²": 0.75, "highest_filled_level_eV": -4.92, "dipole_D": -0.2, "starts_tried": 10}, {"distance_Å": 1.8, "screening": 0.00025, "electrons": "56 σ, 67 π, 32 δ, 8 φ", "spin": 1, "S²": 0.75, "highest_filled_level_eV": -4.62, "dipole_D": -0.4, "starts_tried": 11}, {"distance_Å": 2.0, "screening": 0.000104, "electrons": "56 σ, 67 π, 32 δ, 8 φ", "spin": 1, "S²": 0.75, "highest_filled_level_eV": -4.38, "dipole_D": -0.57, "spin_in_other_methods": {"Hartree–Fock": 3}, "next_configuration_eV": 0.43, "starts_tried": 11}, {"distance_Å": 2.2, "screening": 2.7e-05, "electrons": "57 σ, 66 π, 32 δ, 8 φ", "spin": 3, "S²": 3.76, "highest_filled_level_eV": -4.17, "dipole_D": -0.14, "spin_in_other_methods": {"LDA": 1, "MP2": 1}, "next_configuration_eV": 0.14, "starts_tried": 14}, {"distance_Å": 2.4, "screening": -1.96e-05, "electrons": "57 σ, 66 π, 32 δ, 8 φ", "spin": 3, "S²": 3.76, "highest_filled_level_eV": -4.38, "dipole_D": -0.44, "next_configuration_eV": 0.6, "starts_tried": 14}, {"distance_Å": 2.6, "screening": -4.46e-05, "electrons": "57 σ, 66 π, 32 δ, 8 φ", "spin": 3, "S²": 3.76, "highest_filled_level_eV": -4.53, "dipole_D": -0.84, "next_configuration_eV": 0.95, "starts_tried": 15}]}, "convergence_with_the_basis": [{"distance_Å": 0.6, "r²SCAN_eV": {"double_zeta": 3255.8, "triple_zeta": 3201.1, "quadruple_zeta": 3188.6}, "triple_over_quadruple_in_%": 0.4}, {"distance_Å": 1.1, "r²SCAN_eV": {"double_zeta": 283.0, "triple_zeta": 276.3, "quadruple_zeta": 274.8}, "triple_over_quadruple_in_%": 0.6}, {"distance_Å": 1.6, "r²SCAN_eV": {"double_zeta": 33.08, "triple_zeta": 32.32, "quadruple_zeta": 32.12}, "triple_over_quadruple_in_%": 0.6}, {"distance_Å": 2.0, "r²SCAN_eV": {"double_zeta": 5.104, "triple_zeta": 4.95, "quadruple_zeta": 4.863}, "triple_over_quadruple_in_%": 1.8}], "against_VASP": {"about": "How close VASP's PAW files can come. These are other runs than those above: r²SCAN without spin and with Fermi smearing of 0.3 eV, for the pair and its atoms, so that both codes treat spin and occupations alike. The values are free energies. VASP had its PBE-made files, a cubic box of 11 Å and the stated cutoff. Its error is against PySCF with all electrons, and includes those of its frozen cores, its overlapping spheres, its cutoff and its box, and that of PySCF's basis. The box's reached 3.5% in tests with Cs, at 3 eV. VASP's error is given as a percentage only where the all-electron repulsion is over 3 eV. A null is a run that didn't converge or finish, as VASP's may not where its spheres overlap far.", "values": [{"distance_Å": 1.2, "all_electrons_eV": 180.0, "VASP_eV": {"Tl and Pb at 400 eV": 43.63, "Tl_d and Pb_d at 400 eV": 99.37, "Tl_sv_GW and Pb_sv_GW at 900 eV": 184.0}, "error_in_%": {"Tl and Pb at 400 eV": -75.8, "Tl_d and Pb_d at 400 eV": -44.8, "Tl_sv_GW and Pb_sv_GW at 900 eV": 2.2}}, {"distance_Å": 1.3, "all_electrons_eV": 117.4, "VASP_eV": {"Tl and Pb at 400 eV": 35.99, "Tl_d and Pb_d at 400 eV": 72.32, "Tl_sv_GW and Pb_sv_GW at 900 eV": 118.4}, "error_in_%": {"Tl and Pb at 400 eV": -69.3, "Tl_d and Pb_d at 400 eV": -38.4, "Tl_sv_GW and Pb_sv_GW at 900 eV": 0.9}}, {"distance_Å": 1.4, "all_electrons_eV": 76.41, "VASP_eV": {"Tl and Pb at 400 eV": 28.84, "Tl_d and Pb_d at 400 eV": 53.12, "Tl_sv_GW and Pb_sv_GW at 900 eV": 76.86}, "error_in_%": {"Tl and Pb at 400 eV": -62.3, "Tl_d and Pb_d at 400 eV": -30.5, "Tl_sv_GW and Pb_sv_GW at 900 eV": 0.6}}, {"distance_Å": 1.5, "all_electrons_eV": 49.76, "VASP_eV": {"Tl and Pb at 400 eV": 22.53, "Tl_d and Pb_d at 400 eV": 38.64, "Tl_sv_GW and Pb_sv_GW at 900 eV": 50.09}, "error_in_%": {"Tl and Pb at 400 eV": -54.7, "Tl_d and Pb_d at 400 eV": -22.3, "Tl_sv_GW and Pb_sv_GW at 900 eV": 0.7}}, {"distance_Å": 1.6, "all_electrons_eV": 32.33, "VASP_eV": {"Tl and Pb at 400 eV": 17.07, "Tl_d and Pb_d at 400 eV": 27.45, "Tl_sv_GW and Pb_sv_GW at 900 eV": 32.56}, "error_in_%": {"Tl and Pb at 400 eV": -47.2, "Tl_d and Pb_d at 400 eV": -15.1, "Tl_sv_GW and Pb_sv_GW at 900 eV": 0.7}}, {"distance_Å": 1.8, "all_electrons_eV": 13.3, "VASP_eV": {"Tl and Pb at 400 eV": 8.643, "Tl_d and Pb_d at 400 eV": 12.69, "Tl_sv_GW and Pb_sv_GW at 900 eV": 13.37}, "error_in_%": {"Tl and Pb at 400 eV": -35.0, "Tl_d and Pb_d at 400 eV": -4.6, "Tl_sv_GW and Pb_sv_GW at 900 eV": 0.6}}, {"distance_Å": 2.0, "all_electrons_eV": 4.933, "VASP_eV": {"Tl and Pb at 400 eV": 3.436, "Tl_d and Pb_d at 400 eV": 4.971, "Tl_sv_GW and Pb_sv_GW at 900 eV": 4.94}, "error_in_%": {"Tl and Pb at 400 eV": -30.3, "Tl_d and Pb_d at 400 eV": 0.8, "Tl_sv_GW and Pb_sv_GW at 900 eV": 0.1}}, {"distance_Å": 2.2, "all_electrons_eV": 1.223, "VASP_eV": {"Tl and Pb at 400 eV": 0.713, "Tl_d and Pb_d at 400 eV": 1.255, "Tl_sv_GW and Pb_sv_GW at 900 eV": 1.217}}, {"distance_Å": 2.4, "all_electrons_eV": -0.442, "VASP_eV": {"Tl and Pb at 400 eV": -0.603, "Tl_d and Pb_d at 400 eV": -0.431, "Tl_sv_GW and Pb_sv_GW at 900 eV": -0.445}}]}, "run_times": ["a free atom's levels in PySCF, in r²SCAN and then Hartree–Fock, to choose its frozen core, 2 runs (1 atoms): 9 s each on 16 vCPUs (AMD EPYC).", "all-electron runs of a free atom in PySCF: a search of its configurations in r²SCAN, and then LDA, PBE0, ωB97M-V, Hartree–Fock, MP2 and CCSD(T), 2 runs (1 atoms): 54 to 84 s each on 16 vCPUs (AMD EPYC).", "all-electron runs of the pair at each distance in PySCF: a search of its configurations in r²SCAN, and then LDA, PBE0, ωB97M-V, Hartree–Fock, MP2 and CCSD(T) (2 atoms): 12,188 s on 32 vCPUs (Intel Xeon).", "a search of the pair's configurations, in all-electron Hartree–Fock in PySCF (2 atoms): 5,483 s on 32 vCPUs (Intel Xeon).", "all-electron r²SCAN single points without spin in PySCF, of the pair and its atoms (2 atoms): 636 s on 16 vCPUs (Intel Xeon)."]}